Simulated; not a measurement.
{"formula": "ScAlSe3", "space_group": "Ama2", "property": "Seebeck coefficient against doping and temperature", "of": {"carriers": "electrons"}, "method": {"name": "Boltzmann equation at a constant relaxation time, on r²SCAN's bands with spin–orbit coupling and without rVV10", "program": "The DFT code and BoltzTraP2 26.3.1", "known_error": "In our only tests with gaps over 1 eV in r²SCAN, on three oxides and TiCoSb, whose gaps reach 2.2 eV, it fell short of all 14 measured coefficients, typically by a third. Our checks add no k-points between the lines that a note describes, so a value can occasionally be off by several times what they show, above all where many bands cross near an edge, as in a supercell."}, "notes": ["Each mass is that of one parabolic band with as many electrons and the same conductivity or Seebeck coefficient.", "While one sign of carrier conducts, the coefficient depends on how the relaxation time changes with energy, and not on its length. The second set of values has scattering in proportion to the density of states, which in doped crystals missed measurements by more, nearly always falling short, and sometimes had the wrong sign.", "Doping only moves the Fermi level in the static crystal's bands, which is crude at 10²¹ per cm³. Phonon drag and polarons are left out, and whether the crystal can be so doped or so heated isn't calculated.", "The remaining notes are on the crystal's structure and ground state.", "The gap in r²SCAN+rVV10 is typically 20 to 30% too narrow, by our tests."], "caution": "Some of these results are doubtful; see the notes after them.", "structure": {"cell": {"a": 3.863, "b": 21.444, "c": 6.375}, "sites": [["Sc", "4b", 0.25, 0.1714, 0], ["Al", "4b", 0.25, 0.3751, 0.0724], ["Se", "4b", 0.25, 0.0747, 0.7225], ["Se", "4b", 0.25, 0.2754, 0.2504], ["Se", "4b", 0.25, 0.3865, 0.7064]], "relaxed_in": "r²SCAN+rVV10", "starting_structure": "a calculated one from the Alexandria database"}, "values": {"net_doping_per_cm3": [1e+18, 1e+19, 1e+20, 1e+21], "seebeck_coefficient_microvolt_per_K": {"300 K": [-592, -394, -201, -79], "600 K": [-690, -492, -297, -130], "900 K": [-742, -544, -347, -161]}, "seebeck_coefficient_with_scattering_by_density_of_states_microvolt_per_K": {"300 K": [-560, -362, -166, -10], "600 K": [-627, -429, -232, -60], "900 K": [-677, -479, -282, -99]}, "seebeck_coefficient_by_axis_microvolt_per_K": {"a": {"300 K": [-587, -389, -196, -66], "600 K": [-678, -480, -285, -118], "900 K": [-730, -532, -335, -150]}, "b": {"300 K": [-508, -312, -137, -75], "600 K": [-697, -501, -322, -235], "900 K": [-867, -670, -478, -317]}, "c": {"300 K": [-636, -438, -250, -128], "600 K": [-755, -557, -361, -168], "900 K": [-787, -589, -390, -189]}}, "conductivity_over_relaxation_time_1e18_per_ohm_m_s": {"300 K": [0.028, 0.28, 2.7, 23], "600 K": [0.024, 0.24, 2.4, 20], "900 K": [0.02, 0.2, 2.0, 17]}, "conductivity_over_relaxation_time_by_axis_1e18_per_ohm_m_s": {"a": {"300 K": [0.076, 0.76, 7.4, 54], "600 K": [0.061, 0.61, 5.9, 47], "900 K": [0.047, 0.47, 4.6, 38]}, "b": {"300 K": [0.00033, 0.0032, 0.022, 0.13], "600 K": [0.00019, 0.0019, 0.018, 0.16], "900 K": [0.00022, 0.0022, 0.022, 0.24]}, "c": {"300 K": [0.0082, 0.082, 0.87, 15], "600 K": [0.012, 0.12, 1.2, 14], "900 K": [0.012, 0.12, 1.2, 13]}}, "undoped_seebeck_coefficient_microvolt_per_K": {"900 K": 169}, "undoped_seebeck_coefficient_with_scattering_by_density_of_states_microvolt_per_K": {"900 K": 739}, "undoped_seebeck_coefficient_by_axis_microvolt_per_K": {"a": {"900 K": 138}, "b": {"900 K": 1024}, "c": {"900 K": 146}}, "undoped_conductivity_over_relaxation_time_1e18_per_ohm_m_s": {"900 K": 0.00015}, "undoped_conductivity_over_relaxation_time_by_axis_1e18_per_ohm_m_s": {"a": {"900 K": 0.00035}, "b": {"900 K": 1.5e-05}, "c": {"900 K": 9.4e-05}}, "undoped_carriers_of_each_sign_per_cm3": {"900 K": 3100000000000000.0}, "fermi_level_above_the_conduction_band_bottom_eV": {"300 K": [-0.12, -0.06, 0.01, 0.14], "600 K": [-0.29, -0.17, -0.05, 0.11], "900 K": [-0.49, -0.31, -0.13, 0.08]}, "conductivity_mass_in_electron_masses": {"300 K": [1.0, 1.0, 1.0, 1.2], "600 K": [1.2, 1.2, 1.2, 1.4], "900 K": [1.4, 1.4, 1.4, 1.6]}, "seebeck_mass_in_electron_masses": {"300 K": [2.1, 2.1, 2.1, 2.7], "600 K": [2.3, 2.3, 2.3, 2.5], "900 K": [2.3, 2.3, 2.3, 2.3]}, "highest_power_factor_over_relaxation_time_1e10_W_per_m_K2_s": {"300 K": 14, "600 K": 35, "900 K": 45}, "doping_at_that_power_factor_per_cm3": {"300 K": 1e+21, "600 K": 8e+20, "900 K": 8e+20}, "seebeck_coefficient_at_that_power_factor_microvolt_per_K": {"300 K": -79, "600 K": -144, "900 K": -176}, "with_a_coefficient_of_at_least_100_microvolt_per_K": {"highest_power_factor_over_relaxation_time_1e10_W_per_m_K2_s": {"300 K": 12}, "doping_at_that_power_factor_per_cm3": {"300 K": 5e+20}, "seebeck_coefficient_at_that_power_factor_microvolt_per_K": {"300 K": -101}}, "gap_of_these_bands_eV": 1.77}, "ground_state": {"method": "r²SCAN+rVV10", "program": "dft", "energy_above_hull_meV_per_atom": 25, "magnetic_order": "none"}, "notes_on_the_results": {"notes": ["The bands have a gap of 1.77 eV, against a gap of 1.84 eV without spin–orbit coupling.", "Within 0.3 eV of their bottom, the conduction bands have minima at Γ (one valley), at Γ (one valley, 0.07 eV higher) and at the zone-boundary point k = (0.5, 0.5, 0.5) (one valley, shared by 2 bands, 0.15 eV higher). Here k is in the reciprocal axes of the conventional cell. Valleys with a barrier of under 15 meV between them count as one. Where two bands cross, the interpolation can make the crossing look like a valley.", "The sums count the calculated bands' states within 1.2 eV of the band edges, with BoltzTraP2's limit on the Fermi function's argument (fd._FD_XMAX) set to 60. For the second set, our script finds the mean squared velocity at each energy in bins of 0.005 meV, on up to eight randomly shifted k-meshes.", "BoltzTraP2 interpolated the bands from 518 k-points that symmetry leaves distinct, and misses further points near the edges by about 1 meV. The crystal's lattice planes lie up to 10.7 Å apart, so each k-point near a band edge was put on a line of 16 across the zone, at right angles to those planes. As a check, the sums were repeated with lines of half as many, and with a Fourier series that is smoother from one line to the next, each time with other random shifts. That changes the given tables of Seebeck coefficients and conductivities by 3% or less, with a coefficient's size taken as at least 86 μV/K and at most 500.", "The undoped values hang on the gap, and the coefficient above all on the assumption that electrons and holes have the same relaxation time. At 900 K they hold only for a perfect crystal, since a real one's defects can outnumber so few carriers. At 300 and 600 K so few carriers cross the gap that they aren't given.", "The values without an axis are for grains of all orientations side by side. It can conduct under 5% as well along b as it does at best, so the coefficient there is of little use.", "The highest power factor is sought among the dopings of 10¹⁷ to 10²¹ per cm³ that give the coefficient the carriers' own sign, and leave the Fermi level within 0.5 eV of the gap. At 300 K it is still rising at one of those limits. At 300 K its coefficient is under 100 μV/K in size, so the carriers' own conduction of heat would leave a poor thermoelectric.", "The remaining notes are on the crystal's structure and ground state.", "The crystal lies 25 meV per atom above another structure of this formula, one built by analogy with a form of ScGaSe₃, in space group Pnma."]}, "run_times": {"this_property": ["r²SCAN single point, 2 runs (10 atoms): 8 s (36 k-points) and 24 s (144 k-points) on 4 vCPUs (AMD EPYC).", "r²SCAN single point with band energies, 2 runs (10 atoms, 36 k-points): 7 s (bands at 9 k-points) and 25 s (bands at 61 k-points) on 4 vCPUs (AMD EPYC).", "r²SCAN+SOC single point with band energies, 3 runs (10 atoms, 36 k-points): from 27 s (bands at 39 k-points) to 45 s (bands at 77 k-points) on 16 vCPUs (Intel Xeon), summing to 1.7 min.", "r²SCAN+SOC single point with band energies, 2 runs (10 atoms, 36 k-points): 82 s (bands at 189 k-points) and 2.9 min (bands at 190 k-points) on 16 vCPUs (Intel Xeon).", "BoltzTraP2, band interpolation and Boltzmann transport, 3 runs (10 atoms, 24 bands): from 20 s (280 irreducible k-points) to 29 s (518 irreducible k-points) on 4 vCPUs (AMD EPYC), summing to 78 s.", "BoltzTraP2, band interpolation and search for valleys (10 atoms, 24 bands, 145 irreducible k-points): 2 s on 4 vCPUs (AMD EPYC).", "Together these used 1.7 vCPU-hours."]}}